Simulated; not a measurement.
{"formula": "Ba4Ta2O9", "space_group": "P6_3/m", "property": "lattice thermal conductivity", "of": {"temperature_K": 600}, "method": {"name": "the phonons' Boltzmann equation by relaxation times, with three-phonon and isotope scattering, and wave-like tunnelling between branches, on forces from r²SCAN", "program": "The DFT code and phono3py 4.13, with our own scripts for the force constants", "known_error": "In our tests near 300 K, some in PBEsol, crystals that were too anharmonic for this method or had imaginary modes came out at 0.3 to 4 times the measured value."}, "notes": ["The crystal is taken as perfectly ordered, and any mixing of its elements on one kind of site, as in a solid solution, would usually lower the conductivity, and greatly if their masses differ widely.", "The values leave out spin–orbit coupling.", "The remaining notes are on the crystal's structure and ground state.", "In a wide-gap oxide of Ti, V, Nb, Ta, Mo or W, the gap in r²SCAN is typically 0 to 15% below the measured edge of absorption, by our tests."], "caution": "Some of these results are doubtful; see the notes after them.", "structure": {"cell": {"a": 6.095, "c": 16.527}, "sites": [["Ba", "2a", 0, 0, 0.25], ["Ba", "2b", 0, 0, 0], ["Ba", "4f", "1/3", "2/3", 0.1336], ["Ta", "4f", "1/3", "2/3", 0.6596], ["O", "6h", 0.4738, 0.046, 0.25], ["O", "12i", 0.109, 0.3562, 0.6084]], "relaxed_in": "r²SCAN", "starting_structure": "a calculated one from the Materials Project"}, "values": {"conductivity_W_per_m_K": null}, "ground_state": {"method": "r²SCAN", "program": "dft", "energy_above_hull_meV_per_atom": 0, "magnetic_order": "none"}, "notes_on_the_results": {"notes": ["The conductivity isn't settled, since the fitted force constants give imaginary phonons, among them one of 8i cm⁻¹ at M (in the Brillouin zone of P6_3/m), with 39% of its kinetic energy on Ta, 35% on Ba and 26% on O, which may be the fit's error or a real instability.", "With the imaginary modes simply left out, phono3py gives 0.78 W/(m K) at 600 K, as a mean over directions, with principal values from 0.61 to 0.87. That is by relaxation times and tunnelling, and without four-phonon scattering. It may be far off, and counts as no value. In our test in DFT, five real crystals with modes of up to 110i cm⁻¹ came out at 0.3 to 1.9 times their measured conductivities.", "In its harmonic spectrum, by frozen waves, a mode at Γ or on the zone's boundary is too soft, beside the calculation's noise, to be sure of its frequency or that it's real."]}, "run_times": {"this_property": ["Drawing of randomly displaced supercells: 3 s on 4 vCPUs (Intel Xeon).", "r²SCAN single point, 52 runs: from 15 s (90 atoms, 4 k-points) to 2.2 min (150 atoms, 2 k-points) on 16 vCPUs, summing to 39 min.", "r²SCAN DFPT permittivity and Born charges with their ground state (30 atoms, 32 k-points): 8.1 min on 16 vCPUs (Intel Xeon).", "phono3py, harmonic phonons, after a fit of force constants to given forces (30 atoms, 147 q-points): 75 s on 16 vCPUs (Intel Xeon).", "phono3py, phonon Boltzmann transport by relaxation times with three-phonon scattering, after a fit of force constants to given forces (30 atoms, 147 q-points): 2.1 min on 16 vCPUs (Intel Xeon).", "Together these used 13 vCPU-hours."]}}